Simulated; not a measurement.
{"formula": "NdAsO4", "space_group": "P2_1/c", "property": "orbital make-up of the electronic states", "method": {"name": "r²SCAN, with Löwdin's projections of the states", "program": "our DFT code", "known_error": "In our tests on 61 crystals, our DFT code and VASP agreed within 0.05 eV on a centre and 1 point on a share nine times in ten, but another choice of orbitals often changes a share by 10 to 60% of itself, and typically moves a centre by 0.1 eV, or by 0.3 for an early metal's d and 0.7 for a metal's p."}, "notes": ["Our DFT code projects the states on free atoms' orbitals, made orthogonal by Löwdin's method, and our own script averages over energy, so counts and shares are approximate.", "A shell's centre is the mean energy of the middle 80% of its filled states, over all its element's atoms, and its marks are the means around their 10% and 90% points. Its count includes its share of the bonds, so a formally empty shell has one too.", "What a shell has below the lowest energy that is counted, as in the 2s bands of N, O and F, is left out, so its count can be short.", "Energies are from the valence-band top, and states are counted down to −12 eV, or −17 for As 4s. A shell may have gaps between its marks, so its centre is a mean and needn't be a level. Weight in a distant band can pull a mark far out, and the centre too.", "The shares of the highest filled and the lowest empty state are means over any states that are degenerate with them. Those within 0.3 eV can differ, since a flatter band nearby can outweigh that state.", "The d shell of Nd is wide enough to take in part of the neighbours' states, so its weight in the filled states can be too high.", "The remaining notes are on the crystal's structure and ground state.", "A real form can lie above another if it is made at high pressure or temperature. DFT can also misrank two forms, as r²SCAN puts rutile above anatase, and hcp Co above bcc.", "Nd is calculated as trivalent, with its 4f electrons held in the core, so their moment and levels are left out. Its PAW file is pslibrary's, regenerated with an added f projector that was set by agreement with VASP.", "The gap in r²SCAN is usually too narrow, but the 4f levels that are left out, above all Pr's and Tb's, can really lie inside a wide gap, and make the real one narrower still."], "caution": "Some of these results are doubtful; see the notes after them.", "values": {"filled_shells": {"Nd 5d": {"electrons_per_atom": 1.1, "centre_eV": -2.62, "lower_mark_eV": -5.3, "upper_mark_eV": -0.8}, "As 4s": {"electrons_per_atom": 0.6, "centre_eV": -7.73, "lower_mark_eV": -10.2, "upper_mark_eV": -7.3}, "As 4p": {"electrons_per_atom": 1.2, "centre_eV": -4.28, "lower_mark_eV": -4.9, "upper_mark_eV": -2.9}, "O 2p": {"electrons_per_atom": 4.9, "centre_eV": -1.96, "lower_mark_eV": -5.0, "upper_mark_eV": -0.4}}, "shares_within_0.3_eV_of_the_valence_band_top_percent": {"O 2p": 97, "Nd 5d": 1, "the rest": 1}, "shares_within_0.3_eV_of_the_conduction_band_bottom_percent": {"O 2p": 21, "As 4s": 21, "Nd 5d": 2, "As 4p": 1, "the rest": 55}, "shares_of_the_highest_filled_state_percent": {"O 2p": 98, "the rest": 1}, "shares_of_the_lowest_empty_state_percent": {"As 4s": 20, "O 2p": 18, "Nd 5d": 1, "the rest": 60}}, "structure": {"cell": {"a": 6.692, "b": 7.127, "c": 8.307, "beta": 126.28}, "sites": [["Nd", "4e", 0.1849, 0.1519, 0.2811], ["As", "4e", 0.3106, 0.6619, 0.1975], ["O", "4e", 0.1075, 0.6573, 0.6084], ["O", "4e", 0.1731, 0.0038, 0.7463], ["O", "4e", 0.3483, 0.6064, 0.0191], ["O", "4e", 0.3931, 0.212, 0.1154]], "relaxed_in": "r²SCAN", "starting_structure": "a calculated one from the Materials Project"}, "ground_state": {"method": "r²SCAN", "program": "our DFT code", "energy_above_hull_meV_per_atom": 9, "magnetic_order_without_4f_moments": "none"}, "notes_on_the_results": {"notes": ["The rest of the states lies in shells that aren't named, such as most elements' outer s, or in no orbital, as between the atoms. At the conduction-band bottom it is so large that the named shells are a poor description. Most metals' empty p shells aren't projected on, so their neighbours' counts and shares take in part of that weight.", "The remaining notes are on the crystal's structure and ground state.", "The crystal lies 9 meV per atom above another structure of this formula, one from the Materials Project in space group I4_1/a."]}, "run_times": {"this_property": ["Our DFT code, r²SCAN single point with density of states (24 atoms, 4×4×4 k-mesh, 648-point k-mesh for the density of states): 69 s on 16 vCPUs (AMD EPYC)."]}}